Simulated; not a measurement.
{"formula": "Na2YbGeO4", "space_group": "I-42m", "property": "band gap", "method": {"name": "HSE06, without phonons or spin–orbit coupling, but for the values that name the coupling", "program": "dft", "known_error": "In our tests on two compounds of divalent ytterbium, HSE06's gap without spin–orbit coupling was 0.3 and 0.85 eV narrower than the measured one."}, "notes": ["The change that spin–orbit coupling makes to the gap is from HSE06 made self-consistent with it.", "HSE06 puts ytterbium's filled 4f levels too high, so a gap that starts from them is too narrow, and far too narrow with the coupling.", "Coordinates of k are in the reciprocal axes of the conventional cell.", "The remaining notes are on the crystal's structure and ground state.", "r²SCAN binds trivalent Yb too weakly, by about 0.6 eV for each Yb atom beyond its usual error, and divalent YbCl₂ by 0.4, in our tests against measurement.", "r²SCAN puts ytterbium's filled 4f states too high, so the real gap may be much wider than r²SCAN's."], "structure": {"cell": {"a": 4.815, "c": 10.295}, "sites": [["Na", "4d", 0, 0.5, 0.25], ["Yb", "2a", 0, 0, 0], ["Ge", "2b", 0, 0, 0.5], ["O", "8i", 0.2108, 0.2108, 0.3979]], "relaxed_in": "r²SCAN", "starting_structure": "a calculated one from the Alexandria database"}, "values": {"band_gap_eV": 1.02, "gap_type": "indirect", "valence_top_at": "zone-boundary point k = (0.5, 0, 0.5)", "conduction_bottom_at": "Γ", "least_direct_gap_eV": 1.19, "least_direct_gap_at": "Γ", "band_gap_with_spin_orbit_eV": 0.69, "least_direct_gap_with_spin_orbit_eV": 0.95}, "ground_state": {"method": "r²SCAN", "program": "dft", "energy_above_hull_meV_per_atom": 146, "band_gap_eV": 0.05, "band_gap_with_spin_orbit_eV": 0.0, "magnetic_order": "none"}, "notes_on_the_results": {"notes": ["The remaining notes are on the crystal's structure and ground state.", "Spin–orbit coupling takes the ground state's density of states at the Fermi level from 0.00 to 2.64 per eV per atom."]}, "run_times": {"this_property": ["HSE06 single point with band energies (8 atoms, 147 k-points, bands at 4 k-points): 15 min on 16 vCPUs (AMD EPYC).", "HSE06+SOC single point with band energies, 2 runs (8 atoms, 147 k-points): 57 min (bands at 3 k-points) and 75 min (bands at 1 k-point) on 16 vCPUs (AMD EPYC).", "Together these used 39 vCPU-hours."]}}